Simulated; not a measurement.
{"formula": "V2Mn3Si", "space_group": "Cmmm", "property": "orbital make-up of the electronic states", "method": {"name": "r²SCAN, with Löwdin's projections of the states", "program": "our DFT code", "known_error": "In our tests on 61 crystals, our DFT code and VASP agreed within 0.05 eV on a centre and 1 point on a share nine times in ten, but another choice of orbitals often changes a share by 10 to 60% of itself, and typically moves a centre by 0.1 eV, or by 0.3 for an early metal's d and 0.7 for a metal's p."}, "notes": ["Our DFT code projects the states on free atoms' orbitals, made orthogonal by Löwdin's method, and our own script averages over energy, so counts and shares are approximate.", "A shell's centre is the mean energy of the middle 80% of its filled states, over all its element's atoms, and its marks are the means around their 10% and 90% points. Its count includes its share of the bonds, so a formally empty shell has one too.", "Energies are from the Fermi level, and states are counted down to −12 eV, or −17 for V 3d and Si 3p. A shell may have gaps between its marks, so its centre is a mean and needn't be a level. Weight in a distant band can pull a mark far out, and the centre too.", "Densities of states are of both spins, and are converged to about 5%, except beside narrow peaks and in dips. Those at the Fermi level are averaged over about 0.1 eV, so beside a steep edge they take in its tail.", "The rest of the states lies in shells that aren't named, such as most elements' outer s, or in no orbital, as between the atoms. Most metals' empty p shells aren't projected on, so their neighbours' counts and shares take in part of that weight.", "The remaining notes are on the crystal's structure and ground state.", "r²SCAN can give a metal moments that are too large, or that the real one lacks, and can choose the wrong order.", "r²SCAN's large moments on V or Mn made several metals' volumes over 5% too large in our tests."], "structure": {"cell": {"a": 4.094, "b": 12.367, "c": 3.146}, "sites": [["V", "4i", 0, 0.3385, 0], ["Mn", "2c", 0.5, 0, 0.5], ["Mn", "4j", 0, 0.1666, 0.5], ["Si", "2a", 0, 0, 0]], "relaxed_in": "r²SCAN", "starting_structure": "a calculated one from the Alexandria database"}, "values": {"filled_shells": {"V 3d": {"electrons_per_atom": 3.9, "centre_eV": -2.22, "lower_mark_eV": -4.1, "upper_mark_eV": -0.9}, "Mn 3d": {"electrons_per_atom": 5.8, "centre_eV": -2.9, "lower_mark_eV": -4.5, "upper_mark_eV": -1.2}, "Si 3p": {"electrons_per_atom": 3.3, "centre_eV": -4.25, "lower_mark_eV": -6.6, "upper_mark_eV": -1.3}}, "states_at_the_fermi_level_per_eV_per_atom": 0.33, "mean_states_per_eV_per_atom_in_ranges_from_the_fermi_level": {"−1.5 to 0 eV": 0.64, "−0.3 to 0 eV": 0.27, "0 to 0.3 eV": 0.44, "0 to 1.5 eV": 0.93}, "shares_at_the_fermi_level_percent": {"Mn 3d": 44, "V 3d": 29, "Si 3p": 8, "the rest": 19}, "states_at_the_fermi_level_per_eV_per_atom_of_its_element": {"V 3d": 0.29, "Mn 3d": 0.29, "Si 3p": 0.17}}, "ground_state": {"method": "r²SCAN", "program": "our DFT code", "energy_above_hull_meV_per_atom": 38, "magnetic_order": "ferrimagnetic"}, "notes_on_the_results": {"notes": ["Within 1.5 eV of the Fermi level the density of states, per eV and atom and averaged over about 0.1 eV, is highest (1.44) at +1.25 eV. Within 1.5 eV of the Fermi level it is lowest (0.26) at −0.20 eV."]}, "run_times": {"this_property": ["Our DFT code, r²SCAN single point with density of states (6 atoms, 891 k-points, 6,069-point k-mesh for the density of states, spin-polarised): 48 s on 16 vCPUs (AMD EPYC)."]}}